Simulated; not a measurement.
{"formula": "NbSe3", "space_group": "P2_1/m", "property": "one free layer's structure and bands, and the energy to peel it off the crystal", "method": {"name": "r²SCAN+rVV10", "program": "dft", "known_error": "In our tests its exfoliation energies lay within the wide scatter of measurements for three crystals and 35% under the one measurement for a fourth, and of gapless layers only graphene has been compared, whose work function it put 0.3 eV too low."}, "notes": ["The layer's values leave out spin–orbit coupling.", "The shortest contact between the crystal's layers is Se–Se.", "The layer was relaxed with about 14 Å of vacuum between its images, keeping its symmetry, and wasn't tested for distortions or unstable vibrations. Its cell is converged to about 0.3% by its stress, with any steps made between relaxations in fixed cells.", "The space group and the ground state are the bulk crystal's, as are the sizes of the errors in the later notes, though their warnings about the method hold for the layer too."], "values": {"exfoliation_energy_meV_per_Å2": 23.8, "exfoliation_energy_meV_per_atom": 55, "layer_band_gap_eV": 0.0, "layer_states_at_fermi_level_per_eV_per_atom": 0.16, "layer_work_function_eV": 4.76, "layer_magnetic_order": "none", "layer_thickness_between_outermost_nuclei_Å": 7.93, "layer_strain_when_freed_percent": {"least": -0.2, "greatest": 0.0}, "layer_spacing_in_the_crystal_Å": 9.51, "shortest_contact_between_layers_Å": 3.36}, "structure": {"free_layer": {"layer_group_in_its_standard_setting": "p2_1/m11", "cell": {"a": 3.494, "b": 15.676, "gamma": 90.0}, "columns": ["element", "x", "y", "height_Å"], "atoms": [["Nb", 0.25, 0.005, -1.96], ["Nb", 0.75, 0.7467, -1.704], ["Nb", 0.75, 0.4147, -1.458], ["Nb", 0.25, 0.5853, 1.458], ["Nb", 0.25, 0.2533, 1.704], ["Nb", 0.75, 0.995, 1.96], ["Se", 0.75, 0.013, -3.963], ["Se", 0.25, 0.4846, -3.146], ["Se", 0.25, 0.6597, -3.107], ["Se", 0.25, 0.8447, -3.004], ["Se", 0.25, 0.3283, -2.922], ["Se", 0.75, 0.1295, -2.455], ["Se", 0.75, 0.9184, -0.526], ["Se", 0.75, 0.5796, -0.523], ["Se", 0.75, 0.2562, -0.288], ["Se", 0.25, 0.7438, 0.288], ["Se", 0.25, 0.4204, 0.523], ["Se", 0.25, 0.0816, 0.526], ["Se", 0.25, 0.8705, 2.455], ["Se", 0.75, 0.6717, 2.922], ["Se", 0.75, 0.1553, 3.004], ["Se", 0.75, 0.3403, 3.107], ["Se", 0.75, 0.5154, 3.146], ["Se", 0.25, 0.987, 3.963]], "relaxed_in": "r²SCAN+rVV10"}, "bulk_crystal": {"cell": {"a": 10.09, "b": 3.494, "c": 15.584, "beta": 108.19}, "sites": [["Nb", "2e", 0.0354, 0.25, 0.3826], ["Nb", "2e", 0.334, 0.25, 0.0391], ["Nb", "2e", 0.3882, 0.25, 0.7066], ["Se", "2e", 0.1234, 0.25, 0.5672], ["Se", "2e", 0.4063, 0.25, 0.2242], ["Se", "2e", 0.4617, 0.25, 0.906], ["Se", "2e", 0.5809, 0.25, 0.4124], ["Se", "2e", 0.7549, 0.25, 0.5857], ["Se", "2e", 0.7787, 0.25, 0.2517], ["Se", "2e", 0.828, 0.25, 0.0752], ["Se", "2e", 0.8391, 0.25, 0.9251], ["Se", "2e", 0.934, 0.25, 0.7368]], "relaxed_in": "r²SCAN+rVV10", "starting_structure": "a measured one from the Crystallography Open Database"}}, "ground_state": {"method": "r²SCAN+rVV10", "program": "dft", "energy_above_hull_meV_per_atom": 0, "magnetic_order": "none"}, "run_times": {"this_property": ["r²SCAN+rVV10 single point, 15 runs (24 atoms): from 68 s (448 k-points) to 4.3 min (64 k-points, spin-polarised, cell with vacuum) on 16 vCPUs (AMD EPYC), summing to 32 min.", "r²SCAN+rVV10 relaxation in a fixed cell, 4 runs (24 atoms, 64 k-points, cell with vacuum): from 4.4 min (3 steps) to 8.8 min (7 steps) on 16 vCPUs (AMD EPYC), summing to 24 min.", "r²SCAN+rVV10 single point with band energies (24 atoms, 64 k-points, bands at 69 k-points, cell with vacuum): 2.2 min on 16 vCPUs (AMD EPYC).", "Together these used 16 vCPU-hours."]}}